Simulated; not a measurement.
{"material": "amorphous Y₂O₃", "defect": "Sn in place of Y", "method": "These results are calculated by density functional theory, in the hybrid HSE06 unless a key names another functional. The film is modelled by 6 periodic cells, with no surface, which were chosen from 12 for a low energy and a wide gap. First the learned potential PET-MAD-S 1.6 quenched them from the melt at about 600 K/ps, with springs to keep hot anions from pairing. r²SCAN then aged each by keeping whichever of over 100 local disturbances lowered it, and r²SCAN+rVV10 relaxed it to zero stress. Plain r²SCAN then relaxed its atoms once more. Each site is a random Y atom of a cell. The film only relaxes about the defect, and isn't melted or annealed with it, so an impurity that was there during growth may be bonded otherwise. Our plane-wave PAW DFT code relaxed each charge at fixed volume and spin, first in r²SCAN (500 eV) from distorted starts and from the neighbouring charges' structures, and then in HSE06 (450 eV) from the best of those, at the k-point (¼, ¼, ¼), with Γ too for the band edges. Spin–orbit coupling and zero-point motion are left out. Charged cells have Kumagai and Oba's correction, and vertical levels that of Gake et al., both in our own code, with the film's dielectric constants from perturbation theory in r²SCAN, at Γ in one to three of its cells.", "known_error": "In our tests, mostly on vacancies, H and main-group guests in oxides and nitrides, a site's thermodynamic level in HSE06 moved by 0.05 eV in VASP at the same structures (root mean square), by 0.2 in a cell four times as large, and by 0.2 with 60% more starts, which moved a mean of six sites by 0.1. Most hardly moved, and a few by 1 eV or more. Those starts moved HSE06's vertical levels by 0.4 eV, and formation energies in both HSE06 and r²SCAN by 0.2, apart from two sites in Si₃N₄. Where we compared them, HSE06's gaps of such cells lay from about 1.5 eV under measured ones (SiO₂ and AlN) to about 1 over (Nb₂O₅), so whether a level near an edge is in a real film's gap isn't settled.", "check_against_measurements": "In HSE06, eleven vertical levels in amorphous oxides were 0.9 eV from measured absorption, photoemission and detrapping energies (root mean square), which misses our bar of 0.6, though an absorption also has the attraction that these leave out. The error in a change was 1.2 eV, against 2.1 for predicting none. HSE06's thermodynamic levels in two silicate glasses failed against redox potentials in melts: under 80% of pairs were in order, and changes were worse than predicting none. A melt compensates each charge and these cells don't, and the errors follow the defect's charge, by about 1 eV for each unit.", "definitions": "A level is the Fermi level at which two relaxed charges are equal in energy, whatever barrier lies between them. A vertical level keeps the atoms of its first charge, and has no attraction between electron and hole. Each method's edges are its own highest filled and lowest empty levels of the same cell with nothing added. They can be tail states, and they and the film's own traps can lie on the miscoordinated atoms that a fast quench leaves. U is the level at which a charge gains an electron less that at which it loses one. It is given only at sites where every carrier is on or beside the defect, and the spin on the Sn changes in both steps with no bond between anions made or broken, so its mean needn't be the difference of the mean levels. A carrier counts as spread if under about half of it lies in a sphere of 15 atoms' volume. So small a cell can't hold a shallow, hydrogen-like state. A state with no unpaired electron is spin-restricted. Each method has its own state of each charge, which is the lowest that it found, except that one with a spread carrier has to be 0.7 eV lower to count, and one with a carrier trapped elsewhere 0.5 eV. Charges that weren't tried can be lower, as the film itself can trap further carriers. A bond is any contact within 0.45 Å of the covalent radii's sum that no third atom bridges at over 80°. Formation energies have the Fermi level at the method's own valence edge, and exchange atoms with grey Sn and hcp Y. They leave out what the glass itself gained, where undoing the defect shows a gain. If the Sn held all the change, its formal valence would be the charge plus 3. An atom's spin or share is that in its Voronoi cell.", "charges_tried": ["+1", "0", "−1"], "site": "3 of 6", "place_angstrom": [6.14, 5.49, 2.93], "bonds_of_the_Y_that_was_there_in_r2scan": "O at 2.09, O at 2.15, O at 2.17, O at 2.19, O at 2.48 Å", "the_host_cells_atoms_by_number_of_bonds_in_r2scan": {"O": {"3": 8, "4": 50, "5": 5}, "Y": {"5": 8, "6": 29, "7": 5}}, "structure_before_relaxing_made_from_the_r2scan_host": {"lattice_angstrom": [[11.461, 0.265, 0.094], [0.265, 11.883, 0.125], [0.094, 0.125, 11.383]], "positions_angstrom": {"O1": [6.71, 1.31, 3.44], "O2": [4.58, 6.41, 10.09], "O3": [4.72, 5.18, 1.33], "O4": [3.62, 2.58, 8.12], "O5": [1.41, 2.02, 0.9], "O6": [9.84, 6.15, 3.15], "O7": [6.94, 0.76, 10.71], "O8": [3.59, 11.79, 5.67], "O9": [6.37, 10.37, 5.08], "O10": [2.15, 11.18, 8.25], "O11": [0.48, 10.54, 5.51], "O12": [2.15, 4.86, 11.24], "O13": [4.15, 1.92, 2.2], "O14": [1.6, 4.61, 2.91], "O15": [4.21, 11.12, 2.87], "O16": [2.88, 2.6, 5.21], "O17": [5.67, 2.54, 5.7], "O18": [8.7, 9.06, 3.64], "O19": [7.42, 6.36, 9.62], "O20": [11.04, 9.71, 8.73], "O21": [11.28, 8.02, 6.42], "O22": [7.31, 3.06, 0.83], "O23": [10.63, 5.05, 0.71], "O24": [3.86, 7.91, 2.62], "O25": [1.41, 9.98, 10.68], "O26": [9.98, 2.4, 0.68], "O27": [8.78, 3.75, 6.61], "O28": [8.49, 0.6, 5.7], "O29": [8.32, 6.71, 6.5], "O30": [1.1, 4.23, 8.65], "O31": [-0.27, 1.74, 9.38], "O32": [0.36, 8.18, 3.08], "O33": [2.91, 9.12, 5.62], "O34": [4.68, 5.31, 4.42], "O35": [1.42, 7.47, 0.61], "O36": [7.16, 11.08, 1.8], "O37": [1.02, 0.93, 3.74], "O38": [6.87, 3.22, 9.31], "O39": [7.2, 8.75, 0.53], "O40": [5.21, 5.1, 7.82], "O41": [10.17, 2.69, 3.69], "O42": [10.24, 11.42, 3.48], "O43": [10.7, 6.84, 9.01], "O44": [4.76, 9.11, 8.6], "O45": [5.89, 11.78, 7.91], "O46": [9.0, 0.25, 9.08], "O47": [8.81, 9.64, 6.3], "O48": [10.35, 11.24, 0.39], "O49": [10.15, 7.96, 0.41], "O50": [6.57, 7.58, 3.22], "O51": [7.8, 4.4, 3.88], "O52": [0.31, 1.78, 6.39], "O53": [4.58, 9.03, 11.45], "O54": [4.51, 3.21, 10.85], "O55": [9.44, 4.22, 9.52], "O56": [1.48, 11.01, 1.97], "O57": [2.05, 7.65, 8.48], "O58": [11.37, 4.82, 5.98], "O59": [4.24, 12.1, 10.81], "O60": [2.87, 5.96, 6.44], "O61": [7.75, 5.72, 1.06], "O62": [5.25, 7.91, 6.1], "O63": [7.92, 9.5, 9.15], "Y64": [11.04, 1.03, 2.0], "Y65": [9.46, 8.31, 7.87], "Y66": [5.46, 9.4, 2.04], "Y67": [8.03, 11.24, 3.84], "Y68": [7.23, 8.31, 5.23], "Y69": [8.01, 11.31, 7.62], "Y70": [7.66, 2.53, 5.04], "Y71": [4.81, 10.2, 6.58], "Y72": [10.77, 3.45, 7.81], "Y73": [10.59, 9.27, 4.7], "Y74": [9.08, 3.98, 2.0], "Y75": [9.42, 5.37, 5.15], "Y76": [1.3, 9.39, 7.14], "Y77": [3.5, 6.97, 0.63], "Y78": [10.61, 0.78, 5.13], "Y79": [0.55, 7.94, 10.06], "Y80": [7.42, 4.87, 7.98], "Y81": [0.34, 3.37, 10.84], "Y82": [11.73, 9.68, 1.36], "Y83": [3.05, 3.69, 1.46], "Y84": [4.22, 4.07, 6.13], "Y85": [2.85, 0.4, 1.17], "Y86": [11.43, 11.69, 9.73], "Y87": [4.18, 7.09, 7.9], "Y88": [8.35, 10.78, 11.15], "Y89": [3.31, 4.37, 9.44], "Y90": [0.86, 6.01, 7.26], "Y91": [8.53, 7.68, 1.98], "Y92": [6.23, 4.71, 11.03], "Y93": [2.33, 1.22, 7.0], "Y94": [0.31, 6.13, 2.0], "Y95": [6.3, 8.26, 10.08], "Y96": [3.45, 10.3, 9.93], "Y97": [6.14, 1.29, 1.32], "Y98": [5.28, 1.55, 9.31], "Y99": [0.92, 3.1, 4.39], "Y100": [3.65, 7.23, 4.65], "Y101": [4.55, 1.22, 4.29], "Y102": [9.39, 6.13, 10.63], "Y103": [8.68, 2.21, 10.31], "Y104": [2.3, 10.75, 4.1], "Sn105": [6.14, 5.49, 2.93]}}, "gap_in_hse06_ev": 5.29, "gap_in_r2scan_ev": 4.3, "levels": [{"charges": "+1/0", "above_valence_edge_in_hse06_ev": 3.91, "below_conduction_edge_in_hse06_ev": 1.38, "above_valence_edge_in_r2scan_ev": 3.09}, {"charges": "0/−1", "above_valence_edge_in_hse06_ev": 3.1, "below_conduction_edge_in_hse06_ev": 2.19, "above_valence_edge_in_r2scan_ev": 2.19}, {"charges": "+1/−1", "above_valence_edge_in_hse06_ev": 3.51, "below_conduction_edge_in_hse06_ev": 1.78, "above_valence_edge_in_r2scan_ev": 2.64}], "vertical_levels": [{"from_charge": "+1", "to_charge": "0", "above_valence_edge_in_hse06_ev": 5.44, "below_conduction_edge_in_hse06_ev": -0.15, "notes_on_hse06": ["Here it lies within the conduction band."]}, {"from_charge": "0", "to_charge": "+1", "above_valence_edge_in_hse06_ev": 2.16, "below_conduction_edge_in_hse06_ev": 3.13}, {"from_charge": "0", "to_charge": "−1", "above_valence_edge_in_hse06_ev": 4.82, "below_conduction_edge_in_hse06_ev": 0.47}, {"from_charge": "−1", "to_charge": "0", "above_valence_edge_in_hse06_ev": 0.78, "below_conduction_edge_in_hse06_ev": 4.51}], "u_by_charge_in_hse06_ev": {"0": -0.81}, "states_in_hse06": [{"charge": "+1", "unpaired_electrons": 0, "lowest_of_the_charges_tried_at_fermi_levels": "below 3.51 eV", "formation_energy_in_r2scan_ev": 2.96, "correction_included_in_hse06_ev": 0.07, "bonds_of_the_added_Sn": "O at 1.98, O at 1.99, O at 2.01, O at 2.01, O at 2.19 Å", "unpaired_electrons_tried_in_either_method": [0], "starts": {"HSE06": 1, "r²SCAN": 7}, "largest_force_ev_per_angstrom": 0.016, "relaxed_positions_of_atoms_that_moved_over_0.15_angstrom": {"O3": [4.79, 5.19, 1.48], "O32": [0.2, 8.13, 3.01], "O34": [4.82, 5.35, 4.34], "O41": [10.0, 2.82, 3.83], "O51": [7.59, 4.46, 3.81], "O61": [7.57, 5.71, 1.24]}}, {"charge": "0", "unpaired_electrons": 1, "carriers": "on or beside the defect", "formation_energy_in_r2scan_ev": 6.05, "bonds_of_the_added_Sn": "O at 1.97, O at 2.04, O at 2.13, O at 2.15 Å", "atoms_with_most_spin": [{"atom": "Sn105", "spin": 0.41}, {"atom": "O3", "spin": 0.16, "from_the_added_atom_angstrom": 2.1, "bonds": "Sn at 2.15, Y at 2.24, Y at 2.29, Y at 2.34 Å"}, {"atom": "O51", "spin": 0.15, "from_the_added_atom_angstrom": 2.1, "bonds": "Sn at 2.13, Y at 2.21, Y at 2.25, Y at 2.37 Å"}], "unpaired_electrons_tried_in_either_method": [1], "starts": {"HSE06": 1, "r²SCAN": 12}, "largest_force_ev_per_angstrom": 0.044, "relaxed_positions_of_atoms_that_moved_over_0.15_angstrom": {"O9": [6.25, 10.2, 4.85], "O24": [3.89, 8.06, 2.68], "O50": [6.63, 7.22, 3.28], "O61": [7.85, 5.67, 0.93], "Y77": [3.56, 7.11, 0.69], "Sn105": [6.08, 5.28, 3.03]}}, {"charge": "−1", "unpaired_electrons": 0, "carriers": "on or beside the defect", "lowest_of_the_charges_tried_at_fermi_levels": "above 3.51 eV", "formation_energy_in_r2scan_ev": 8.24, "correction_included_in_hse06_ev": 0.1, "bonds_of_the_added_Sn": "O at 2.00, O at 2.07, O at 2.12, Y at 3.31 Å", "unpaired_electrons_tried_in_either_method": [0, 2], "starts": {"HSE06": 1, "r²SCAN": 19}, "largest_force_ev_per_angstrom": 0.027, "relaxed_positions_of_atoms_that_moved_over_0.15_angstrom": {"O2": [4.85, 6.46, 10.83], "O3": [2.99, 5.98, 2.58], "O9": [6.25, 10.18, 4.77], "O11": [0.56, 10.42, 5.37], "O13": [4.12, 2.09, 2.24], "O14": [1.07, 4.13, 2.76], "O15": [4.31, 11.39, 2.87], "O24": [3.71, 8.68, 2.92], "O33": [2.99, 9.0, 5.74], "O34": [5.03, 5.38, 4.7], "O40": [5.0, 5.19, 8.08], "O41": [9.97, 2.73, 3.93], "O50": [6.47, 7.32, 3.14], "O53": [4.61, 9.3, 11.58], "O54": [4.63, 3.31, 10.99], "O59": [4.17, 12.21, 10.71], "O61": [7.93, 5.71, 0.91], "Y66": [5.58, 9.64, 2.19], "Y68": [7.2, 8.16, 5.14], "Y77": [3.48, 7.35, 0.99], "Y83": [2.95, 3.87, 1.67], "Y87": [4.1, 7.17, 7.74], "Y92": [6.35, 4.76, 11.11], "Y99": [0.81, 3.0, 4.49], "Y100": [3.67, 7.13, 4.48], "Y104": [2.52, 10.49, 3.98], "Sn105": [6.02, 5.26, 2.97]}}]}